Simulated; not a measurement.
{"formula": "Ni5Pt2Cu2", "space_group": "C2/m", "property": "Bader charges", "method": {"name": "r²SCAN, with Bader's analysis of the density", "program": "our DFT code", "known_error": "In our tests on over 100 crystals, our DFT code's and VASP's mean charges of an element differed by 0.01 e in the median, and by about 0.3 e at most, in perchlorates, where our DFT code's match a calculation with all the electrons."}, "notes": ["Sites are numbered by element in the order of the structure's list, and are given only where an element's atoms differ by 0.05 e or more.", "A Bader charge is not an oxidation state: in a salt it's usually smaller, and in an alloy it also counts how the atoms share the space.", "Our own script averages the atoms' charges, and gives any maximum of the density on a bond between two like atoms of a non-metal or metalloid to those atoms.", "Electrons between the atoms, as in an electride, count as an atom's unless the density has a maximum there.", "The values leave out spin–orbit coupling.", "The remaining notes are on the crystal's structure and ground state.", "r²SCAN can give a metal moments that are too large, or that the real one lacks, and can choose the wrong order."], "values": {"mean_charges_e": {"Ni": 0.17, "Pt": -0.62, "Cu": 0.2}, "charges_of_unlike_sites_e": {"Ni1": 0.25, "Ni2": 0.19, "Ni3": 0.11}, "mean_basin_volumes_Å3": {"Ni": 10.6, "Pt": 16.8, "Cu": 10.4}}, "structure": {"cell": {"a": 10.873, "b": 3.606, "c": 5.782, "beta": 108.76}, "sites": [["Ni", "2a", 0, 0, 0], ["Ni", "4i", 0.2233, 0, 0.3246], ["Ni", "4i", 0.3287, 0, 1.0002], ["Pt", "4i", 0.4414, 0, 0.6744], ["Cu", "4i", 0.1164, 0, 0.6749]], "relaxed_in": "r²SCAN", "starting_structure": "a calculated one from the Alexandria database"}, "ground_state": {"method": "r²SCAN", "program": "our DFT code", "energy_above_hull_meV_per_atom": 52, "magnetic_order": "ferromagnetic"}, "run_times": {"this_property": ["Our DFT code, r²SCAN single point with Bader charges (9 atoms, 972 k-points, spin-polarised): 96 s on 16 vCPUs (AMD EPYC)."]}}